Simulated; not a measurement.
{"defect": "a vacancy of O", "passivant": "F", "place": "0.1 Å into the amorphous HfO₂ from interface 1, amorphous In₃GaZn₂O₈ under amorphous HfO₂", "stack": "amorphous HfO₂ on amorphous In₃GaZn₂O₈", "series": ["the passivants of one O vacancy (at O113, a vacancy of O) in a stack of amorphous HfO₂ on amorphous In₃GaZn₂O₈, by the passivant", "F at the O vacancy of amorphous HfO₂ in a stack of amorphous HfO₂ on amorphous In₃GaZn₂O₈, by its depth at interface 1, amorphous In₃GaZn₂O₈ under amorphous HfO₂", "F, at the vacancy that O113 leaves in a stack of amorphous HfO₂ on amorphous InGa₃Zn₂O₈, and in stacks made from the same glass, by the channel's share of In among In and Ga"], "model": "The clean cell has 260 atoms and is 11.0 × 11.0 Å in the plane. It repeats 14 Å of amorphous In₃GaZn₂O₈ and 12 Å of amorphous HfO₂, with no vacuum. The periodic stack has 14 Å of amorphous In₃GaZn₂O₈ and 12 Å of amorphous HfO₂, with two abrupt interfaces and no hydrogen. Both glasses were melted and quenched together, with walls to keep their cations from mixing, on the learned potential NEP89, and then annealed on the learned potential PET-MAD, while a restraint kept the layers from polarising along the normal. This one was chosen from 8 that r²SCAN relaxed, by their energies, gaps, built-in fields and odd coordinations. It was quenched as InGaZnO₄, and In then replaced half of the Ga, evenly in depth and on the sites with more neighbours. r²SCAN aged it by keeping whichever of 812 local disturbances lowered it, and relaxed its atoms and its period at a fixed area. The glass rearranged on that replacement, with atoms moving by up to 2.3 Å, so a site may have other neighbours than in the InGaZnO₄ stack. The disorder of so small a cell leaves a built-in field of about 0.4 V/nm in the amorphous In₃GaZn₂O₈, in r²SCAN. It is one model of many possible local structures.", "method": "Plane-wave PAW DFT in our DFT code, with waves that fade out about a cutoff of 510 eV and end at 561, the one k-point (¼, ¼, ¼) and 0.01 eV of Gaussian smearing. The meta-GGA r²SCAN and the screened hybrid HSE06 each relaxed all the atoms, at a fixed lattice. The learned potential PET-MAD, which knows no charge, relaxed 44 starts of the bare defect and 48 with the passivant, and proposed their forms. Rough neutral single points, and then the relaxed states' orbitals, suggested which charges could be stable with the Fermi level between about -0.4 and 3.9 eV on HSE06's scale below. No charge past ±4 was tried, nor past ±2 in a cell that differs from the clean one only by an O atom or an added H. r²SCAN relaxed the likeliest forms, and any that were built by rule, with the charge +2, +1 or 0 when bare and +1 or 0 with the passivant. In each charge that the bare defect or the passivated one held, it also relaxed any new form among the lowest two that another learned potential found from those forms and 32 or more distortions. For the bare and the passivated defect that search had two rounds, whose starts and forms are counted together, repeats included. The second had more and other distortions, and handed up to twice as many forms to r²SCAN. HSE06 relaxed the lowest of them, and further starts. Each charge's lowest state was then solved again with a free spin and a search for lower electronic states. A charge counts only if it stays at the defect, and its periodic images are removed by this study's own solution of Komsa and Pasquarello's model for layered dielectrics. The single points are only of the charges that HSE06 holds. So small a cell can't show a shallow level. A layer's band edges are calculated apart, in the same functional on a k-mesh, and lined up by the potential at its inner atoms. They are the bulk material's, and lack a thin layer's confinement, though a monolayer's are those of the lone sheet. A crystal's have r²SCAN's shift from spin–orbit coupling, which nothing else has, and a glass's lie in the tails of its bands. No energy has vibrations or temperature.", "known_errors": "Against 10 measured activation energies of H₂'s reaction with dangling bonds and of the H's loss, with zero-point terms, HSE06 was 0.35 eV off on average (16% of their size). That missed our marks, but beat predicting no change between like cases. The others' mean misses were: HISS 0.36 eV (17%), r²SCAN 0.39 eV (18%). At the Si and Ge of a channel, its barriers counted from H₂ in the gas were on average 0.33 eV too low (21%), and its energies to free an H atom 0.48 eV too high (18%). Some of the measured barriers count from H₂ dissolved in the oxide, which could move that first error by 0.1 eV (6%) either way. Those are all in Si, SiGe, SiC or SiO₂, and no other material's, passivant's or step's energy was checked. r²SCAN's anharmonic X–H stretches were on average 2.6% from 12 measured ones, some of them on free surfaces. That failed our check, as it did no better between like cases than predicting no change. Against 10 measured levels of dangling bonds at Si and SiC under SiO₂, HSE06 was 0.58 eV off on average (28% of the gap). That failed our check, as it did no better between like cases than predicting no change. On Si its +1/0 levels were on average 0.31 eV too low (28%), and its 0/−1 levels 0.13 eV too high (12%). On SiC those of a C adatom over a second-layer C, which may not be the measured centre, were 2.01 eV too high (62%). Against 46 measured levels of main-group defects in bulk crystals, placed in the middle of such stacks' channels, HSE06 gave a value for 43, and was 0.13 eV off on average (7% of the gap). That missed our marks, but beat predicting no change between like cases. Against 24 measured levels of transition metals placed likewise, HSE06 was 0.18 eV off on average (13% of the gap). That passed our check. Against 9 measured levels in insulators, which are less surely assigned, HSE06 gave a value for 7, and was 0.54 eV off on average (8% of the insulator's calculated gap), mostly too low. That missed our marks, but beat predicting no change between like cases. Against 36 measured valence offsets at insulators, HSE06 was 0.73 eV off on average (36% of their size), mostly too low. That missed our marks, but beat predicting no change between like cases. HSE06's isotropic hyperfine couplings were a median of 22% from 9 measured ones. That missed our marks, but beat predicting no change between like cases. A 4×4 k-mesh moved r²SCAN's formation energies of seven defects by up to 0.03 eV (about 1%) in a stack on Si that is 12 Å wide, and a Si vacancy's by 0.18 eV (about 5%) in one of 11 Å. The search for forms had one round unless the method says two, and it can miss a lower one, above all in a glass. After one round, a harder search put some charge over 0.1 eV lower in r²SCAN in 18 of 70 random defects, by 0.55 eV on average (19% of those formation energies) and up to 1.3. After two, a third round did so in 8 of 50 others, by 0.47 eV on average (23% of those formation energies) and up to 1.0. A state with fewer than two unpaired electrons had our DFT code's light search for lower electronic states, and its standard one lowered none of 180 such states. In 139 defects, VASP's r²SCAN levels on the same structures differed by 0.02 eV on average (0.8% of the first layer's HSE06 gap). In 73 cases drawn at random, a wider search from another seed found a passivated form over 0.1 eV lower in r²SCAN for 21, by up to 3.44 eV (74% of its binding energy). In 69 cases, VASP's r²SCAN binding energy on the same structures differed by 0.03 eV on average (0.5%).", "notes": ["The lone interstitial: In HSE06's charge −1 it brings the new bonds O92–Hf180, Hf165–F261, Hf166–O254, Hf167–F261 and Hf172–F261. Charge +1 is lower in part of the gap, with holes in a new bond between two of the stack's anions beside the F. At the valence edge only the ion is used, since such a glass can trap holes in that way by itself.", "Bare: No vacancy was annealed. An ionic glass can close up around an ionised one, so charge +2 may reach lower forms, which would raise its levels. In two bulk cells of amorphous IGZO, anneals gained 0.5 to 0.9 eV, though much of that may have been the glass's own ageing.", "Bare: The defect may have further levels in its own layer's wider gap, since a charge whose orbital lies in the bands of amorphous In₃GaZn₂O₈ can't be kept on it here.", "Bare: At a level outside the gap of amorphous In₃GaZn₂O₈, one of the two charges would in time give its carrier to those bands. It stays at the defect here, since this thin cell's gap is wider or its own atoms hold it.", "With the passivant: Other charges were tried only in r²SCAN, which gave none that HSE06 took up. This cell can't show a shallow level."], "conventions": "Edges, levels and orbitals count from each functional's own valence edge of amorphous In₃GaZn₂O₈, where that layer comes nearest to the bare defect, though a lone interstitial inside that layer counts from the edge at its own place. A built-in field makes that edge vary with depth, which moves any energy that changes the charge. A binding energy is what it takes to remove the passivant, and a reaction energy is negative where passivation gives energy off. An energy at an edge or at mid-gap has the Fermi level there in amorphous In₃GaZn₂O₈, and each defect in its lowest held charge. Atoms keep their numbers in the clean stack, added ones follow those, and z runs across the layers. Each near atom is at its periodic image nearest the defect, so a bond may cross the cell's edge. An IAO charge is an atom's charge in our DFT code's intrinsic atomic orbitals.", "band_edges_eV": {"HSE06": {"amorphous In₃GaZn₂O₈": {"valence": 0.0, "conduction": 2.26}, "amorphous HfO₂": {"valence": -0.42, "conduction": 5.14}}, "HISS": {"amorphous In₃GaZn₂O₈": {"valence": 0.0, "conduction": 3.19}, "amorphous HfO₂": {"valence": -0.47, "conduction": 5.89}}, "TASK": {"amorphous In₃GaZn₂O₈": {"valence": 0.0, "conduction": 2.07}, "amorphous HfO₂": {"valence": -0.59, "conduction": 4.73}}, "r²SCAN": {"amorphous In₃GaZn₂O₈": {"valence": 0.0, "conduction": 1.18}, "amorphous HfO₂": {"valence": -0.51, "conduction": 3.93}}}, "binding_energy_eV": {"against a free F atom": {"at the valence edge": {"HSE06": 2.16, "HISS": 1.74, "r²SCAN": 3.4}, "at mid-gap": {"HSE06": 3.29, "HISS": 3.33, "r²SCAN": 3.99}, "at the conduction edge": {"HSE06": 4.42, "HISS": 4.92, "r²SCAN": 4.58}}}, "reaction_energy_at_mid-gap_eV": {"exchanging atoms with F₂ molecules": {"HSE06": -2.51, "HISS": -2.68, "r²SCAN": -3.13}}, "effect on the gap of amorphous In₃GaZn₂O₈": {"bare, it has the charge +2 across the gap, as a fixed charge or an ionised donor; with the passivant, it has the charge +1 across the gap, as a fixed charge or an ionised donor": ["HSE06", "HISS", "r²SCAN"]}, "lowest_held_charges_as_the_Fermi_level_rises_through_that_gap": {"bare": {"HSE06": ["+2"], "HISS": ["+2"], "TASK": ["+2"], "r²SCAN": ["+2"]}, "passivated": {"HSE06": ["+1"], "HISS": ["+1"], "r²SCAN": ["+1"]}}, "charge_transition_levels_eV": {"bare": {"+2/0": {"HSE06": 3.38, "HISS": 4.03, "TASK": 2.73}}, "passivated": "No deep level was found."}, "agreement_of_the_functionals": {"spread_of_the_binding_energy_at_mid-gap": "0.70 eV, or 21% of HSE06's binding energy", "all_give_the_reaction_with_the_elements_one_sign": true, "all_give_one_effect_on_the_gap": true}, "bare_at_mid-gap_in_HSE06": [{"charge": "+2", "net_spin_moment_mu_B": 0, "atoms": [{"atom": "Zn51", "bonds_angstrom": {"O257": 1.807, "O114": 1.853, "O95": 1.937}, "bond_angles_degrees": [92.5, 123.6, 138.8], "iao_charge": 1.51, "iao_charge_in_the_clean_stack": 1.53}, {"atom": "Hf144", "bonds_angstrom": {"O237": 2.003, "O193": 2.005, "O128": 2.067, "O91": 2.094, "O212": 2.172, "O195": 2.334}, "iao_charge": 1.58, "iao_charge_in_the_clean_stack": 1.52}, {"atom": "Hf178", "bonds_angstrom": {"O242": 1.975, "O88": 2.013, "O137": 2.036, "O193": 2.056, "O97": 2.206, "O252": 2.278}, "iao_charge": 1.49, "iao_charge_in_the_clean_stack": 1.48}, {"atom": "In5", "bonds_angstrom": {"O250": 2.028, "O105": 2.065, "O249": 2.074, "O191": 2.381, "O260": 2.445, "O218": 2.48}, "iao_charge": 1.19, "iao_charge_in_the_clean_stack": 1.2}, {"atom": "O195", "bonds_angstrom": {"In2": 2.151, "In15": 2.17, "Hf143": 2.224, "Hf144": 2.334}, "bond_angles_degrees": [85.5, 93.2, 95.8, 102.1, 116.1, 141.7], "iao_charge": -0.84, "iao_charge_in_the_clean_stack": -0.85}, {"atom": "In9", "bonds_angstrom": {"O132": 2.058, "O65": 2.129, "O260": 2.139, "O83": 2.205, "O121": 2.366, "O250": 2.37}, "iao_charge": 1.17, "iao_charge_in_the_clean_stack": 1.18}, {"atom": "O218", "bonds_angstrom": {"Ga20": 2.064, "In15": 2.078, "Zn42": 2.13, "In5": 2.48}, "bond_angles_degrees": [78.5, 94.3, 94.9, 98.6, 157.4, 159.3], "iao_charge": -0.92, "iao_charge_in_the_clean_stack": -0.91}, {"atom": "O117", "bonds_angstrom": {"Zn57": 1.962, "Hf174": 1.987, "Hf164": 2.026}, "bond_angles_degrees": [104.4, 126.1, 127.8], "iao_charge": -0.89, "iao_charge_in_the_clean_stack": -0.9}], "distances_across_the_defect_angstrom": {"Hf144–Hf178": 3.54, "Zn51–Hf144": 4.19, "Zn51–Hf178": 4.26}, "new_bonds_angstrom": {"In5–O260": 2.44, "Hf144–O195": 2.33}, "broken_bonds_angstrom": {"In5–O195": 3.32, "In9–O218": 2.81, "O117–Hf178": 3.1, "Hf179–O193": 3.93}, "largest_move_of_a_host_atom_angstrom": {"within 5 Å": 1.42, "beyond": 0.55}, "included_correction_for_periodic_images_eV": 0.13}], "passivated_in_HSE06": [{"charge": "+1", "net_spin_moment_mu_B": 0, "atoms": [{"atom": "F261", "bonds_angstrom": {"Zn51": 2.066, "Hf144": 2.237, "Hf178": 2.382}, "bond_angles_degrees": [93.6, 132.2, 133.5], "iao_charge": -0.6}, {"atom": "In5", "bonds_angstrom": {"O250": 2.018, "O105": 2.06, "O249": 2.07, "O191": 2.373, "O260": 2.498}, "iao_charge": 1.19, "iao_charge_in_the_clean_stack": 1.2}, {"atom": "O195", "bonds_angstrom": {"In2": 2.147, "In15": 2.16, "Hf143": 2.211, "Hf144": 2.368}, "bond_angles_degrees": [86.2, 94.0, 96.3, 102.7, 114.9, 142.0], "iao_charge": -0.83, "iao_charge_in_the_clean_stack": -0.85}], "new_bonds_angstrom": {"In5–O260": 2.5, "Zn51–F261": 2.07, "Hf144–O195": 2.37, "Hf144–F261": 2.24, "Hf178–F261": 2.38}, "broken_bonds_angstrom": {"In5–O195": 3.34}, "largest_move_of_a_host_atom_angstrom": {"within 5 Å": 0.53, "beyond": 0.51}, "included_correction_for_periodic_images_eV": 0.03, "near_atoms_angstrom": {"F261": [0.0, 0.0, 0.0], "Zn51": [-1.4, -0.27, -1.5], "Hf144": [1.88, 1.21, 0.15], "Hf178": [0.0, -0.57, 2.31], "O193": [0.67, 1.41, 1.85], "O212": [1.58, 0.79, -2.04], "O242": [1.17, -1.95, 1.45], "Zn57": [-1.01, 2.35, 1.35], "O257": [-2.86, -0.19, -0.4], "O91": [2.96, -0.54, -0.28], "O114": [-0.77, -1.76, -2.49], "O137": [-1.77, -1.6, 2.16], "In23": [1.34, -1.4, -2.61], "O117": [-2.28, 1.02, 2.19], "O237": [1.39, 3.1, -0.31], "O95": [-1.29, 0.84, -3.11], "O259": [1.54, -2.92, -1.05], "In2": [3.77, 0.39, -2.14], "O195": [3.92, 2.01, -0.74], "O191": [-4.04, 2.37, -1.76], "In15": [3.07, 3.88, -1.42], "Hf143": [4.83, 2.56, 1.19], "O249": [4.43, 1.19, -4.01], "O105": [-3.94, 1.94, -4.47], "In5": [5.5, 2.91, -3.55], "O250": [5.25, 4.72, -2.68], "O260": [4.7, 3.66, -5.79]}}], "higher_forms_with_the_passivant": {"charge +1": {"HSE06": [{"eV_higher": 0.07, "net_spin_moment_mu_B": 0, "new_bonds_angstrom": {"Zn51–F261": 2.01, "Zn60–O213": 2.14, "Hf144–O242": 2.22, "Hf144–F261": 2.13}, "broken_bonds_angstrom": {"Zn60–O242": 3.01}}], "r²SCAN": [{"eV_higher": 0.16, "net_spin_moment_mu_B": 0, "new_bonds_angstrom": {"Zn51–F261": 2.02, "Zn60–O213": 2.14, "Hf144–O242": 2.24, "Hf144–F261": 2.14}, "broken_bonds_angstrom": {"Zn60–O242": 3.01}}]}}, "charges_tried_and_not_held_with_the_passivant": {"r²SCAN": {"0": "an electron lay in the stack's own empty states, wholly or in part"}}, "run_times": ["r²SCAN relaxation in our DFT code, 35 runs (259 to 261 atoms): 135 to 1,075 s each on 16 vCPUs (AMD EPYC, Intel Xeon).", "search of the defect's forms with the learned potential PET-MAD, 6 runs (259 to 261 atoms): 203 to 565 s each on 16 vCPUs (AMD EPYC, Intel Xeon).", "r²SCAN single point with a search for lower states in our DFT code, 5 runs (259 to 261 atoms): 176 to 566 s each on 32 vCPUs (AMD EPYC, Intel Xeon).", "r²SCAN rough single points on the proposed forms in our DFT code, 11 runs (259 to 261 atoms): 102 to 284 s each on 16 vCPUs (AMD EPYC).", "relaxations with a learned potential, and not DFT, 7 runs (259 to 261 atoms): 8 to 11 s each on one shared H100.", "HSE06 relaxation in our DFT code, 2 runs (259 to 260 atoms): 35 to 53 s each on one H200.", "HSE06 single point with a search for lower states in our DFT code (260 atoms): 1,199 s on 32 vCPUs (AMD EPYC).", "HSE06 relaxation in our DFT code, 5 runs (259 to 261 atoms): 281 to 387 s each on 32 vCPUs (AMD EPYC).", "HSE06 single point with a search for lower states in our DFT code, 3 runs (259 to 261 atoms): 65 to 69 s each on one H100.", "HSE06 single point with a search for lower states in our DFT code, 2 runs (259 to 260 atoms): 62 s each on one H200.", "HISS single point with a search for lower states in our DFT code (259 atoms): 88 s on one H100.", "HISS single point with a search for lower states in our DFT code (260 atoms): 1,479 s on 32 vCPUs (AMD EPYC).", "HISS single point with a search for lower states in our DFT code, 2 runs (259 to 260 atoms): 81 to 82 s each on one H200.", "TASK single point with a search for lower states in our DFT code, 3 runs (259 to 260 atoms): 177 to 576 s each on 32 vCPUs (AMD EPYC).", "HSE06 relaxation in our DFT code (261 atoms): 24 s on one H100."]}